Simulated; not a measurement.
{"material": "amorphous SiO₂/largely crystalline HfO₂ with an oxide layer of Zr, at 3.6×10¹⁴ cations/cm²", "family": "thinner and thicker dipole layers between amorphous silica and largely crystalline hafnia", "design": {"dopant": "Zr", "codopant": null, "share": 50, "cations": 4}, "added_cations_1e14_per_cm2": {"Zr": 3.63}, "method": "Learned potentials made this structure. NEP89 quenched the two films, and PET-MAD relaxed them, and then, with every mass set to 25 u, melted the middle of the stack at 5000 K, held it at 3200 K for 4.5 ps, cooled it to 1400 K in 9 ps and then to 100 K, and relaxed it. r²SCAN at 500 eV (PAW, Γ point, dipole correction) then relaxed it for up to 12 steps, towards 0.12 eV/Å. Atoms tagged 0 stayed where the potentials put them, and those tagged 2 moved as one body. The undoped stacks' and crystalline oxides' values were calculated beforehand in the DFT code, with the same PAW files. A threshold shift is the vacuum step of a blank, which is the same stack with a layer of HfO₂, less this stack's. The blank's layer has as many cations as this one. What HSE06 adds to the blank is taken from a blank with eight. No cell was tested for whether bonds still join the silica to the hafnia.", "check_against_measurements": "At this dose the method failed its check. With La, Al and Y, mean shifts from the blank were 0.165 V off, where predicting no shift gives 0.166, though the three came out in the measured order. From the stack with no layer, which wasn't the check's zero, they were 0.05 V off. The measured values were interpolated or scaled from other doses, and the other elements and quantities are unchecked at this one. No measured shift was compared for Zr.", "limits": "There is no silicon channel, gate metal or fixed charge, and the layer was put at the interface by hand. The potentials have no explicit long-range electrostatics. PET-MAD's energies favour large dipoles more than r²SCAN's do, so it probably exaggerates differences between layers. The slab's free faces can set its gap. The melt's height is fixed by an assumed volume for each oxide, which the added thickness mostly repeats.", "note": "This is one small glass. Its step scatters from glass to glass by 0.6 to 1.2 V, depending on the layer, so only the mean of many is a prediction. A state's shares are as the DFT code divides it among the atoms, and another division would give other shares.", "zero_of_the_shifts": "The blank only adds HfO₂ to HfO₂, which should shift nothing, yet its vacuum step lies 0.21 ± 0.05 V from that of the stack with no layer, for an unknown cause. So the zero of these shifts is unsure by about that much, and those from the blank were mostly more negative than the measured ones. This layer's mean shift is negative from the blank and positive from the stack with no layer, so the calculation doesn't show which way it moves a threshold.", "threshold_shift_of_all_cells_V": {"mean": -0.005, "standard_error": 0.066, "cells": 126, "mean_from_the_stack_with_no_layer": 0.207}, "r2SCAN": {"vacuum_step_hafnia_less_silica_eV": 0.095, "slab_gap_eV": 3.863, "highest_filled_state_shares": {"O": 0.95, "Si": 0.0, "Hf": 0.05, "Zr": 0.0}, "lowest_empty_state_shares": {"O": 0.61, "Si": 0.38, "Hf": 0.0, "Zr": 0.0}, "threshold_shift_V": -1.69, "largest_force_left_eV_per_angstrom": 0.109, "dopants": {"Zr": {"effective_coordination_number": 4.31, "oxygen_bond_angstrom": 2.023, "share_of_its_oxygens_on_Si": 0.47, "share_of_its_oxygens_on_Hf": 0.4}}, "Si_O_Si_bridges": 43, "oxygens_on_one_Si": 9, "O_O_bonds": 0}, "structure_from_the_learned_potentials": {"cell_angstrom": [10.5, 10.5, 28.0], "elements": "O O Si O O O O O O Si Si O Si Si Si O O O Si O O O Si O O O Si Si O O Si O O O Si O Si O O Si O O O O O Si O Si O Si Si O O Si Si Si O O O O O Si O O O O Si Si O O O O Hf O O Hf Hf O O Hf O O O Hf O O O O O O O O O Hf O O O Hf Hf O O Hf O Hf O O Hf O Hf O Hf O O O Hf O Hf Hf O O O O O Hf Hf O Hf Hf Hf Hf O O O O O O Hf O O O O Hf O O O Zr Zr Zr O O O O O Zr O O", "tags": "011110111000001011111011111000010110111000100010011000110110111011010101211221211111222112112222112221111222212121111222221121121111112211222222111111111111", "positions_angstrom": [[4.499, 5.243, 8.177], [1.768, 2.127, 9.844], [5.018, 4.194, 11.887], [6.536, 7.418, 13.169], [2.267, 8.176, 14.484], [5.368, 9.921, 8.007], [6.334, 4.999, 12.445], [8.612, 8.618, 9.364], [10.456, 7.442, 10.053], [0.792, 3.009, 8.828], [7.914, 2.068, 6.553], [8.447, 5.785, 8.687], [2.76, 0.124, 5.813], [0.438, 2.083, 6.043], [8.704, 7.011, 9.696], [2.792, 8.955, 5.4], [0.612, 5.481, 14.237], [7.826, 6.641, 10.955], [1.401, 6.781, 10.72], [0.698, 5.764, 11.712], [0.499, 10.166, 9.844], [0.823, 3.657, 5.658], [3.836, 8.493, 10.949], [6.158, 0.85, 10.035], [9.497, 9.231, 11.86], [8.082, 2.253, 11.09], [10.225, 5.259, 12.938], [3.788, 9.513, 8.201], [1.086, 4.467, 8.109], [6.609, 2.054, 5.548], [2.963, 7.455, 6.23], [4.64, 7.325, 10.113], [4.731, 3.863, 5.923], [5.602, 3.17, 10.79], [3.936, 5.928, 9.58], [4.02, 1.155, 5.395], [3.869, 2.737, 14.448], [2.338, 7.916, 11.422], [4.583, 8.998, 12.329], [8.201, 5.135, 7.23], [9.337, 1.757, 5.8], [6.716, 5.608, 6.661], [9.807, 3.776, 12.462], [8.079, 3.522, 7.257], [2.84, 0.066, 7.432], [6.01, 0.874, 8.423], [4.039, 5.048, 10.922], [5.057, 2.26, 6.081], [9.622, 5.495, 6.459], [9.585, 2.73, 11.264], [6.508, 1.913, 11.237], [3.342, 8.028, 7.708], [1.396, 0.926, 5.353], [5.08, 5.308, 6.648], [1.264, 0.86, 10.774], [7.359, 6.245, 12.475], [7.493, 1.018, 7.744], [2.338, 0.248, 11.769], [4.095, 3.635, 13.082], [1.676, 6.366, 6.247], [2.311, 6.206, 9.524], [5.839, 8.82, 13.548], [10.023, 3.32, 9.798], [4.261, 6.503, 5.85], [3.548, 9.599, 9.8], [8.792, 6.002, 13.184], [0.707, 5.04, 6.597], [9.882, 9.122, 10.338], [0.707, 1.94, 7.625], [2.534, 3.225, 15.191], [5.08, 1.998, 7.694], [6.174, 1.671, 12.771], [9.0, 4.683, 21.108], [5.539, 10.183, 18.907], [3.626, 10.424, 17.071], [3.749, 2.096, 22.214], [7.249, 2.097, 22.216], [5.325, 2.914, 15.271], [5.498, 6.045, 22.589], [2.051, 9.093, 17.507], [1.973, 7.54, 18.902], [7.24, 8.055, 17.058], [9.115, 7.375, 18.564], [9.188, 8.81, 17.099], [0.245, 8.819, 20.832], [9.001, 3.24, 22.638], [3.748, 8.818, 20.829], [0.556, 7.628, 16.805], [7.015, 9.923, 13.591], [3.752, 6.097, 20.63], [5.39, 4.994, 18.809], [5.043, 8.917, 14.931], [7.243, 8.817, 20.831], [8.993, 9.931, 21.115], [7.246, 6.098, 20.63], [8.994, 0.797, 22.588], [1.913, 2.189, 18.646], [0.327, 6.262, 18.55], [5.496, 9.935, 21.118], [7.253, 3.568, 20.822], [1.998, 3.238, 22.632], [0.19, 1.129, 18.496], [5.698, 2.235, 18.745], [5.739, 3.613, 17.257], [9.091, 4.903, 19.015], [0.249, 6.099, 20.629], [5.501, 4.685, 21.107], [5.497, 0.8, 22.594], [0.245, 7.342, 22.218], [8.855, 10.138, 18.758], [3.747, 7.343, 22.218], [9.168, 8.902, 15.131], [8.993, 8.486, 22.643], [0.845, 0.037, 14.08], [9.036, 3.695, 17.402], [1.999, 4.918, 18.966], [7.184, 6.489, 18.457], [0.247, 2.095, 22.212], [1.996, 6.043, 22.585], [3.751, 3.567, 20.82], [1.997, 0.796, 22.585], [0.245, 0.848, 20.629], [6.656, 0.108, 16.563], [7.237, 0.97, 18.396], [7.243, 7.342, 22.219], [3.566, 7.854, 16.948], [1.902, 3.621, 17.086], [1.996, 9.93, 21.113], [5.358, 9.006, 17.061], [3.644, 6.364, 18.46], [0.214, 5.009, 16.952], [8.938, 2.21, 18.805], [2.009, 10.268, 19.087], [0.33, 10.171, 17.101], [3.754, 0.848, 20.631], [1.996, 8.486, 22.641], [3.779, 1.271, 18.57], [3.801, 1.121, 14.209], [7.244, 0.848, 20.632], [0.249, 3.568, 20.818], [5.494, 8.489, 22.647], [2.0, 4.682, 21.107], [8.997, 6.045, 22.587], [5.499, 3.242, 22.633], [7.332, 5.041, 17.047], [1.711, 6.598, 15.44], [6.704, 1.235, 14.717], [9.411, 10.184, 13.728], [5.392, 7.482, 18.575], [0.121, 2.496, 16.921], [10.496, 1.44, 11.643], [3.827, 2.997, 17.442], [2.938, 5.482, 16.657], [2.648, 10.066, 13.665], [8.587, 1.385, 14.401], [7.425, 2.486, 16.796]]}, "structure_after_r2SCAN": {"cell_angstrom": [10.5, 10.5, 28.0], "elements": "O O Si O O O O O O Si Si O Si Si Si O O O Si O O O Si O O O Si Si O O Si O O O Si O Si O O Si O O O O O Si O Si O Si Si O O Si Si Si O O O O O Si O O O O Si Si O O O O Hf O O Hf Hf O O Hf O O O Hf O O O O O O O O O Hf O O O Hf Hf O O Hf O Hf O O Hf O Hf O Hf O O O Hf O Hf Hf O O O O O Hf Hf O Hf Hf Hf Hf O O O O O O Hf O O O O Hf O O O Zr Zr Zr O O O O O Zr O O", "tags": "011110111000001011111011111000010110111000100010011000110110111011010101211221211111222112112222112221111222212121111222221121121111112211222222111111111111", "positions_angstrom": [[4.499, 5.243, 8.177], [1.762, 2.14, 9.85], [4.956, 4.167, 11.76], [6.446, 7.418, 13.1], [2.163, 8.108, 14.331], [5.368, 9.921, 8.007], [6.233, 5.022, 12.329], [8.573, 8.658, 9.241], [10.397, 7.489, 9.974], [0.792, 3.009, 8.828], [7.914, 2.068, 6.553], [8.447, 5.785, 8.687], [2.76, 0.124, 5.813], [0.438, 2.083, 6.043], [8.645, 7.066, 9.64], [2.792, 8.955, 5.4], [0.565, 5.413, 14.03], [7.716, 6.744, 10.873], [1.31, 6.764, 10.622], [0.546, 5.694, 11.511], [0.464, 10.209, 9.734], [0.823, 3.657, 5.658], [3.734, 8.47, 10.897], [6.079, 0.815, 10.025], [9.433, 9.292, 11.728], [8.05, 2.152, 10.94], [10.113, 5.222, 12.786], [3.788, 9.513, 8.201], [1.086, 4.467, 8.109], [6.609, 2.054, 5.548], [2.963, 7.455, 6.23], [4.566, 7.317, 10.076], [4.731, 3.863, 5.923], [5.613, 3.204, 10.64], [3.866, 5.932, 9.533], [4.02, 1.155, 5.395], [3.758, 2.674, 14.252], [2.246, 7.869, 11.359], [4.498, 8.985, 12.233], [8.201, 5.135, 7.23], [9.337, 1.757, 5.8], [6.716, 5.608, 6.661], [9.646, 3.74, 12.374], [8.079, 3.522, 7.257], [2.84, 0.066, 7.432], [6.01, 0.874, 8.423], [3.935, 5.015, 10.838], [5.057, 2.26, 6.081], [9.622, 5.495, 6.459], [9.521, 2.682, 11.185], [6.468, 1.932, 11.154], [3.342, 8.028, 7.708], [1.396, 0.926, 5.353], [5.08, 5.308, 6.648], [1.226, 0.849, 10.734], [7.261, 6.265, 12.376], [7.493, 1.018, 7.744], [2.252, 0.17, 11.725], [3.986, 3.561, 12.886], [1.676, 6.366, 6.247], [2.247, 6.227, 9.428], [5.73, 8.819, 13.43], [9.988, 3.295, 9.741], [4.261, 6.503, 5.85], [3.483, 9.601, 9.774], [8.703, 5.991, 13.056], [0.707, 5.04, 6.597], [9.833, 9.175, 10.216], [0.707, 1.94, 7.625], [2.376, 3.106, 14.937], [5.08, 1.998, 7.694], [6.141, 1.789, 12.688], [8.79, 4.518, 20.854], [5.31, 10.045, 18.654], [3.404, 10.277, 16.787], [3.539, 1.932, 21.959], [7.039, 1.932, 21.961], [5.187, 2.925, 15.077], [5.288, 5.881, 22.334], [1.849, 8.945, 17.26], [1.772, 7.387, 18.652], [7.04, 7.89, 16.794], [8.921, 7.222, 18.302], [8.98, 8.661, 16.857], [0.035, 8.655, 20.578], [8.792, 3.076, 22.383], [3.538, 8.654, 20.575], [0.373, 7.468, 16.555], [6.858, 9.955, 13.451], [3.543, 5.932, 20.376], [5.184, 4.858, 18.582], [4.858, 8.864, 14.764], [7.033, 8.653, 20.576], [8.783, 9.767, 20.861], [7.037, 5.934, 20.376], [8.784, 0.632, 22.334], [1.719, 2.035, 18.404], [0.134, 6.104, 18.305], [5.286, 9.771, 20.864], [7.043, 3.404, 20.568], [1.788, 3.074, 22.377], [-0.003, 0.978, 18.253], [5.504, 2.092, 18.527], [5.534, 3.486, 17.07], [8.899, 4.751, 18.754], [0.039, 5.935, 20.374], [5.291, 4.52, 20.852], [5.287, 0.636, 22.34], [0.036, 7.178, 21.964], [8.645, 9.98, 18.513], [3.537, 7.178, 21.964], [9.004, 8.845, 14.891], [8.783, 8.322, 22.388], [0.809, -0.004, 14.051], [8.858, 3.551, 17.151], [1.804, 4.76, 18.709], [6.999, 6.342, 18.214], [0.037, 1.931, 21.958], [1.786, 5.879, 22.33], [3.541, 3.403, 20.566], [1.787, 0.632, 22.331], [0.035, 0.684, 20.375], [6.504, -0.034, 16.364], [7.05, 0.842, 18.185], [7.033, 7.178, 21.965], [3.38, 7.693, 16.718], [1.721, 3.454, 16.851], [1.786, 9.766, 20.859], [5.177, 8.862, 16.863], [3.461, 6.221, 18.242], [0.042, 4.849, 16.702], [8.748, 2.068, 18.555], [1.824, 10.118, 18.828], [0.122, 10.007, 16.878], [3.545, 0.684, 20.377], [1.787, 8.321, 22.387], [3.582, 1.101, 18.324], [3.818, 1.054, 14.054], [7.034, 0.684, 20.378], [0.039, 3.404, 20.564], [5.284, 8.325, 22.393], [1.791, 4.518, 20.852], [8.787, 5.881, 22.332], [5.29, 3.078, 22.379], [7.139, 4.898, 16.816], [1.648, 6.497, 15.265], [6.607, 1.232, 14.617], [9.382, 10.213, 13.611], [5.21, 7.344, 18.358], [-0.062, 2.334, 16.676], [10.456, 1.426, 11.6], [3.64, 2.802, 17.189], [2.818, 5.307, 16.447], [2.608, 10.0, 13.628], [8.503, 1.369, 14.28], [7.226, 2.352, 16.564]]}, "run_times": ["melt and quench of 2 cells with the learned potential PET-MAD, 64 runs (156 atoms): 1,876 to 5,556 s each on 4 vCPUs (AMD EPYC, Intel Xeon).", "r²SCAN relaxation, 128 runs (156 atoms): 100 to 693 s each on 16 vCPUs (AMD EPYC, Intel Xeon).", "HSE06 single point, 4 runs (156 atoms): 367 to 879 s each on 16 vCPUs (AMD EPYC, Intel Xeon)."]}